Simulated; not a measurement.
{"formula": "Ag2MnGeSe4", "space_group": "Pmn2_1", "property": "effective masses", "method": {"name": "r²SCAN+rVV10 without spin–orbit coupling or phonons, as the bare bands' conductivity masses, averaged over each edge's carriers at 300 K", "program": "The DFT code and BoltzTraP2 26.3.1", "known_error": "We have no test on magnets, whose masses depend strongly on the functional."}, "notes": ["A carrier's mass is the harmonic mean over directions.", "The distance to the next band is the least at one k-point, among the states within 0.1 eV of the edge.", "The masses are averaged over magnetic domains.", "The moments are held in their order, which a real crystal may have lost at 300 K. Another order, even of nearly the same energy, can halve or double a heavy mass.", "The remaining notes are on the crystal's structure and ground state.", "Without a U, the gap in r²SCAN+rVV10 of a compound with moments on an open d shell can be several times too narrow.", "r²SCAN+rVV10 can choose the wrong magnetic order, or give one to a crystal that really has none."], "caution": "Some of these results are doubtful; see the notes after them.", "structure": {"cell": {"a": 7.997, "b": 7.3, "c": 6.848}, "sites": [["Ag", "4b", 0.2604, 0.1837, 0], ["Mn", "2a", 0, 0.6494, 0.0327], ["Ge", "2a", 0, 0.3285, 0.5226], ["Se", "2a", 0, 0.3347, 0.1767], ["Se", "2a", 0, 0.6238, 0.6628], ["Se", "4b", 0.2417, 0.1625, 0.6229]], "relaxed_in": "r²SCAN+rVV10", "starting_structure": "a calculated one from the Materials Project"}, "values": {"electron_mass_mₑ": 0.2, "electron_masses_by_direction_mₑ": {"along a": 0.18, "along c": 0.2, "along b": 0.22}, "electron_density_of_states_mass_mₑ": 0.18, "effective_density_of_conduction_states_at_300_K_per_cm3": 1.9e+18, "distance_to_the_next_conduction_band_of_its_spin_eV": 0.64, "hole_mass_mₑ": 0.9, "hole_masses_by_direction_mₑ": {"along a": 0.38, "along c": 2.6, "along b": 3.4}, "hole_density_of_states_mass_mₑ": 1.4, "effective_density_of_valence_states_at_300_K_per_cm3": 4.3e+19, "distance_to_the_next_valence_band_of_its_spin_eV": 0.07}, "ground_state": {"method": "r²SCAN+rVV10", "program": "dft", "energy_above_hull_meV_per_atom": 21, "magnetic_order": "antiferromagnetic"}, "notes_on_the_results": {"notes": ["The gap of these bands, 0.75 eV, is well under HSE06's, 1.36, so a light band's mass is probably too light.", "The magnetic cell is twice as large as the crystal's primitive cell. That folds the bands, so the next band can be the same one, brought from another wavevector."]}, "run_times": {"this_property": ["r²SCAN+rVV10 single point with band energies, 9 runs (32 atoms, 54 k-points, spin-polarised): from 1.9 min (bands at 26 k-points) to 8.4 min (bands at 233 k-points) on 16 vCPUs (AMD EPYC), summing to 52 min.", "BoltzTraP2, band interpolation and Boltzmann transport (32 atoms, 14 bands, 644 irreducible k-points): 11 s on 4 vCPUs (Intel Xeon).", "Together these used 14 vCPU-hours."]}}